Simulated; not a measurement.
{"formula": "Cu2TiSe3", "space_group": "C2/m", "property": "point defect", "of": {"defect": "interstitial Cu"}, "method": {"name": "HSE06 supercell at one k-point, with the atoms held where r²SCAN left them after a search in PBEsol, and corrected for its size", "program": "VASP 6.6.1, with our DFT code for the band gap and the permittivities, our DFT code for the step to the valence-band top, and pydefect 0.10.1 for the correction", "known_error": "This sort of defect wasn't checked systematically, but donors' levels deeper than 0.1 eV were 0.3 eV from measured ones on average, and anion vacancies' 0.5 eV. Any check of this hybrid's levels against measurement, here or in the notes, used r²SCAN's step from the supercell's highest filled level to the valence-band top. None was repeated with the hybrid's own step, which is used here. That step is calculated in our DFT code, and is taken to be the same in VASP."}, "notes": ["Where Cu has a partly filled d or f shell, its levels are less sure, since its structures and spins come from semilocal functionals, and a hybrid too can misplace such a shell.", "Each charge's spin was chosen at a k-point that splits degenerate levels, and in PBEsol unless another came close there, so a higher one may be the true one. Only its likeliest places were calculated, so a lower one may have been missed. Only the nearest neighbours are listed, so longer bonds may be left out.", "The remaining notes are on the crystal's structure and ground state.", "r²SCAN puts Cu's and Ag's filled d levels too high, so such a compound's gap is typically 0.6 to 1.1 eV too narrow, and can close."], "caution": "Some of these results are doubtful; see the notes after them.", "structure": {"cell": {"a": 18.724, "b": 3.758, "c": 6.691, "beta": 95.09}, "sites": [["Cu", "4i", 0.0418, 0, 0.1635], ["Cu", "4i", 0.2898, 0, 0.5626], ["Ti", "4i", 0.3532, 0, 0.9427], ["Se", "4i", 0.0901, 0, 0.8431], ["Se", "4i", 0.2448, 0, 0.2107], ["Se", "4i", 0.4172, 0, 0.6409]], "relaxed_in": "r²SCAN", "starting_structure": "a calculated one, made by putting other elements into a structure from the Materials Project or the Crystallography Open Database and relaxing it with the learned potential PET-OMat"}, "values": {"host_band_gap_eV": 0.84, "stable_charges": [1, 0], "transition_levels": [{"charges": "+1/0", "above_valence_band_eV": 0.61, "below_conduction_band_eV": 0.23}]}, "ground_state": {"method": "r²SCAN", "program": "our DFT code", "energy_above_hull_meV_per_atom": 0, "magnetic_order": "none"}, "notes_on_the_results": {"notes": ["Charges from +3 to −1 were calculated, in a supercell of 48 atoms whose images lie 10.1 Å apart. There, at one mean-value k-point, away from Γ, VASP relaxed eleven defect structures with PBEsol, and then, with r²SCAN, the best at each charge that the defect held. A relaxation stops, often at its first step in the second functional, once it is predicted to gain under 4 meV more in the first or 8 meV in the second, and that gain is counted. One that runs out of steps may have up to 50 meV left. The size correction (after Kumagai and Oba) uses a static permittivity of 12 to 31 by axis, from our DFT code's perturbation theory with r²SCAN. That functional gives this crystal a direct gap of only 0.47 eV, so the permittivity is a rough one, from a coarse k-mesh that avoids the points of high symmetry.", "VASP then ran HSE06 on two of the defect's structures and on the perfect cell, with the atoms held. Those are the states that were stable in r²SCAN or might become so, with any other spin that lay lowest in PBEsol but that neither of the two could hold, and the hybrid hasn't tested any other charge. The valence-band top is the perfect cell's highest level, moved by HSE06's own step from its k-point to the true top, and the gap of 0.8 eV is HSE06's by our DFT code. The step from the perfect cell's highest filled level to the valence-band top is 0.24 eV, by two HSE06 runs in our DFT code on r²SCAN's structures: the perfect supercell at its one k-point, and the crystal's own cell on a k-mesh. Having only one k-point shifts that level, usually downwards through the exact exchange, and counting the step from it cancels that error.", "As the Fermi level rises through the gap, the defect's charge goes from +1 to 0. (+1/0) lies 0.61 eV above the valence-band top and 0.23 eV below the conduction-band bottom. No negative state was found to be stable in the gap.", "Counting from the valence-band top, the study from r²SCAN's energies, in the same gap, has (+1/0) shallow, about 0.099 eV from the conduction-band bottom by a hydrogen-like model.", "At a charge of +1, it has 2 Cu at 2.50 Å and 6 Se at 2.62 to 2.75 Å. At a charge of 0, with one unpaired electron and 79% of the atoms' spin on one Ti, it has 2 Cu at 2.48 Å and 6 Se at 2.62 to 2.73 Å."]}, "run_times": {"this_property": ["Our DFT code, r²SCAN single point (12 atoms, 36 k-points): 9 s on 4 vCPUs (Intel Xeon).", "Our DFT code, HSE06 single point with band energies (12 atoms, 80 k-points, bands at 4 k-points): 4.3 min on 16 vCPUs (AMD EPYC).", "Our DFT code, HSE06 single point (12 atoms, 80 k-points): 3.1 min on 16 vCPUs (AMD EPYC).", "Our DFT code, r²SCAN single point with band energies (12 atoms, 135 k-points, bands at 4 k-points): 23 s on 4 vCPUs (Intel Xeon).", "Our DFT code, r²SCAN DFPT permittivity and Born charges with their ground state (12 atoms, 36 k-points): 3.6 min on 16 vCPUs (AMD EPYC).", "Our DFT code, r²SCAN DFPT Γ-point phonons with their ground state (12 atoms, 36 k-points): 16 min on 16 vCPUs (AMD EPYC).", "pydefect, finite-size charge corrections, 11 runs: 2 to 3 s each on 4 vCPUs (AMD EPYC), summing to 30 s.", "Our DFT code, HSE06 single point of the perfect supercell for the step to the valence-band top (48 atoms, 1 k-point): 26 s on 16 vCPUs (Intel Xeon).", "Our DFT code, HSE06 single point with band edges for the step to the valence-band top (12 atoms, 84 k-points): 46 s on 16 vCPUs (Intel Xeon).", "Its runs, timed or not, include those on the perfect crystal, and the semilocal search for the defect's structures."]}}